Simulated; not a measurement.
{"formula": "Sb2Te2Se", "space_group": "R-3m", "property": "sound speeds, the Debye temperature, and rough estimates of the thermal conductivity", "method": {"name": "Christoffel's equation for sound, starting from the crystal as relaxed in optB86b-vdW", "program": "VASP 6.6.1", "run_in": "optB86b-vdW", "by_quantity": ["Debye temperature, longitudinal speed of sound, transverse speed of sound: optB86b-vdW, from the elastic constants"], "in_general": "The elastic constants, from strained cells in the ground state's own method, give the speeds and the Debye temperature. Cahill's model gives the conductivity of a glass, and Slack's formula a rough one for the crystal, with no scattering calculated and the anharmonicity guessed from Poisson's ratio. In our test on 51 measured crystals, with r²SCAN's elastic constants, Slack's was typically off by a factor of 2.6, either way. The ground state's own program gives the stresses. Our own scripts fit the elastic constants to them, and apply the published formulas."}, "structure": {"cell": {"a": 4.225, "c": 29.87}, "sites": [["Sb", "6c", 0, 0, 0.3932], ["Te", "6c", 0, 0, 0.2149], ["Se", "3a", 0, 0, 0]], "relaxed_in": "optB86b-vdW", "starting_structure": "a measured one from the Crystallography Open Database"}, "values": {"longitudinal_sound_speed_of_a_polycrystal_in_km/s": 3.18, "shear_sound_speed_of_a_polycrystal_in_km/s": 1.87, "Debye_mean_of_the_sound_speeds_in_km/s": 2.0, "highest_sound_speed_in_any_direction_in_km/s": 3.82, "lowest_sound_speed_in_any_direction_in_km/s": 1.49, "acoustic_impedance_of_a_polycrystal_in_MRayl": 19.8, "Debye_temperature_from_the_elastic_constants_in_K": 190, "least_lattice_thermal_conductivity_at_300_K_by_Cahill's_model_in_W/(m_K)": 0.38, "lattice_thermal_conductivity_at_300_K_by_Slack's_formula_in_W/(m_K)": 4.4}, "notes_on_the_results": {"notes": ["Sound, from the elastic constants by VASP's optB86b-vdW: in a polycrystal 3.18 km/s lengthwise and 1.87 in shear, from a bulk modulus of 34.2 GPa, a shear modulus of 21.7 GPa and a density of 6.23 g/cm³. Its acoustic impedance is 19.8 MRayl.", "The three waves' speeds in km/s are 3.57, 2.53 and 1.51 along a; 2.50, 1.95 and 1.95 along c. Over all directions they range from 1.49 to 3.82.", "Debye temperature: 190 K, from a mean speed of 2.00 km/s, which is over the single crystal's directions and weights the slowest waves most.", "Cahill's model gives 0.38 W/(m K) at 300 K for the conductivity that its lattice would have as a glass, which is roughly the least that it could have.", "Slack's formula gives 4.4 W/(m K) at 300 K, for 5 atoms in the primitive cell and a Grüneisen parameter of 1.45, which is only guessed from Poisson's ratio, 0.24. No scattering of phonons was calculated."]}, "run_times": {"this_calculation": ["The learned potential PET-OMat, finite-difference Hessian to precondition DFT's relaxation, 5 runs (5 atoms): 10 to 11 s each on 4 vCPUs (AMD EPYC), summing to 51 s.", "VASP, optB86b-vdW relaxation in a fixed cell for the elastic constants, 5 runs (5 atoms, 16×16×16 k-mesh): from 6.2 min (2 steps) to 54 min (4 steps) on 16 vCPUs, summing to 3.0 h.", "VASP, optB86b-vdW single point for the elastic constants (5 atoms, 16×16×16 k-mesh): 3.6 min on 16 vCPUs (Intel Xeon).", "Together these used 48 vCPU-hours."]}}